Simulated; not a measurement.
{"formula": "V0.25Fe1.75O3", "space_group": "R-3c", "property": "random alloy", "of": {"alloy": "(V1-xFex)2O3", "x": 0.875}, "method": {"name": "r²SCAN+U (U = 2.5 eV on Fe and 1 eV on V) on a special quasirandom cell of 60 atoms, at 0 K and without the entropy of mixing; the gap is HSE06's without spin–orbit coupling, from that cell's highest filled level to its lowest empty one", "program": "The DFT code, and icet 4.0 for the arrangement", "known_error": "In our tests on 44 magnetic insulators of 3d metals, HSE06 missed the measured gap, mostly an edge of absorption, by 0.7 eV on average, and was usually too wide."}, "notes": ["The gap is that of one small arrangement, whose outermost levels may lie on a few atoms, so it can differ in a larger cell.", "r²SCAN+U can choose the wrong magnetic order for an end member, or give one to a crystal that really has none.", "The cell holds only 3 V atoms, so it is a rough stand-in for a random alloy.", "The distances are means over each shared site's 6 nearest atoms.", "The formation energy is relative to Fe's fitted energy, V's fitted energy and O₂'s fitted energy.", "Our list of phases has no other structure of this formula, so none was compared."], "structure": {"cell": {"a": 5.052, "c": 13.769}, "sites": [[{"V": 0.125, "Fe": 0.875}, "12c", 0, 0, 0.1452], ["O", "18e", 0.3051, 0, 0.25]], "relaxed_in": "r²SCAN+U", "starting_structure": "one between the relaxed V2O3 and Fe2O3, both begun in the structure of V2O3, which is a measured one from the Crystallography Open Database"}, "values": {"band_gap_eV": 2.25, "mixing_energy_meV_per_atom": 2.1, "interaction_parameter_eV_per_shared_site": 0.048, "formation_energy_eV_per_atom": -1.802, "net_spin_moment_μB_per_atom": null, "mean_sizes_of_spin_moments_in_atomic_spheres_μB": {"Fe": 3.88, "V": 1.41}, "density_g_per_cm3": 5.19, "volume_Å3_per_atom": 10.14, "volume_above_vegards_law_percent": 0.0, "mean_nearest_neighbour_distances_Å": {"V–O": 2.02, "Fe–O": 2.04}}, "ground_state": {"method": "r²SCAN+U", "program": "dft", "energy_above_hull_meV_per_atom": 4}, "notes_on_the_results": {"notes": ["The cell's spins were started in the antiferromagnetic order that was found for Fe2O3, with its ions' orbitals filled as in the end members. No other start was tried, so a lower state may exist, and a real alloy's spins may be disordered. The mixing energy is taken from each end member's own lowest state, which for V2O3 is antiferromagnetic.", "The cell's net moment of 0.05 μB per atom doesn't count as a value, since it depends on how this one arrangement shares the atoms between the two directions of spin.", "The structure is the supercell's average, in V2O3's symmetry, and the atoms lie up to 0.05 Å from its sites. A learned potential took the relaxation's first steps, and DFT finished it."]}, "run_times": {"this_property": ["r²SCAN+U single point, 29 runs: from 5 s (10 atoms, 320 k-points, light settings) to 29 s (20 atoms, 48 k-points, spin-polarised, light settings) on 4 vCPUs, summing to 8.1 min.", "r²SCAN+U single point, 41 runs (spin-polarised): from 6 s (20 atoms, 200 k-points, light settings) to 5.3 min (60 atoms, 72 k-points) on 16 vCPUs, summing to 14 min.", "r²SCAN+U search for the lowest filling of the orbitals, 4 runs (spin-polarised, light settings): from 11 s to 5.6 min (both of those: 20 atoms, 18 k-points) on 4 vCPUs, summing to 7.2 min.", "r²SCAN+U relaxation (10 atoms, 432 k-points, spin-polarised, 5 steps): 16 s on 4 vCPUs (Intel Xeon 6975P-C).", "r²SCAN+U relaxation, 11 runs (spin-polarised): from 11 s (20 atoms, 90 k-points, 2 steps) to 5.7 min (60 atoms, 36 k-points, 5 steps) on 16 vCPUs (AMD EPYC), summing to 9.6 min.", "r²SCAN+U single point with band energies, 10 runs (spin-polarised): from 7 s (20 atoms, 200 k-points, bands at 8 k-points) to 8.9 min (60 atoms, 72 k-points, bands at 95 k-points) on 16 vCPUs (AMD EPYC), summing to 18 min.", "The learned potential PET-OMat, first guess at the structure, which DFT may not use (20 atoms): 15 s on 4 vCPUs (AMD EPYC).", "The learned potential PET-OMat, relaxations of the shaken end members, with the choice of their supercell (60 atoms): 30 s on 4 vCPUs (Intel Xeon).", "icet and the learned potential PET-OMat, search for a special quasirandom structure, and its relaxation to start DFT from (60 atoms): 30 s on 4 vCPUs (Intel Xeon).", "HSE06 single point with band energies (60 atoms, 12 k-points, bands at 1 k-point, spin-polarised): 3.8 min on 32 vCPUs (AMD EPYC).", "Together these used 14 vCPU-hours.", "Its runs, timed or not, include those on its pure end members."]}}